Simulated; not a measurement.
{"formula": "Zr6Ni16Si7", "space_group": "Fm-3m", "property": "electron–phonon coupling and superconductivity", "method": {"name": "Harmonic phonons and their coupling to the electrons by linear response in r²SCAN, without spin–orbit coupling, and then the isotropic Eliashberg equations, with an assumed μ* of 0.13, the conventional value (arXiv:cond-mat/9604124), which we take at the phonons' root mean square energy", "program": "dft", "known_error": "In our tests on 39 superconductors it gave 0.3 to 5.5 times the measured transition temperature, and typically 1.3 times, on 20 its λ was typically 1.5 times the value inferred from experiment, and a few metals that hardly superconduct, or don't, got transitions of up to 12 K."}, "notes": ["The mesh of phonons stands for a supercell 11 Å wide. The electrons' smearing of 0.4 eV, with which the phonons were calculated, can hide a weak charge-density wave. For the sums over the Fermi surface, the phonons and their coupling were interpolated onto a much denser mesh.", "A transition temperature of zero means that none was found down to 0.1 K."], "caution": "Some of these results are doubtful; see the notes after them.", "structure": {"cell": {"a": 11.389}, "sites": [["Zr", "24e", 0.2921, 0, 0], ["Ni", "32f", 0.1184, 0.1184, 0.1184], ["Ni", "32f", 0.3305, 0.3305, 0.3305], ["Si", "4a", 0, 0, 0], ["Si", "24d", 0, 0.25, 0.25]], "relaxed_in": "r²SCAN", "starting_structure": "a calculated one from the Materials Project"}, "values": {"electron_phonon_coupling_lambda": 0.24, "lambda_by_the_element_that_moves": {"Zr": 0.06, "Ni": 0.15, "Si": 0.04}, "three_lowest_branches_share_of_lambda_percent": 4, "most_strongly_coupled_share_of_the_zone_that_gives_half_of_lambda_percent": 47, "superconducting_temperature_K": 0.0, "superconducting_temperature_at_other_mu_star_K": {"0.10": 0, "0.16": 0}, "superconducting_temperature_anisotropic_K": 0.0, "sommerfeld_coefficient_with_phonon_enhancement_mJ_per_K2_per_mol_of_formula_units": 44, "states_of_both_spins_at_fermi_level_per_eV_per_atom": 0.52, "plasma_energy_eV": 1.9, "root_mean_square_fermi_speed_1e6_m_per_s": 0.18, "coupling_weighted_logarithmic_mean_phonon_energy_meV": 24, "coupling_weighted_root_mean_square_phonon_energy_meV": 27, "lambda_times_mean_square_phonon_energy_meV2": 170, "phonon_energy_below_which_half_of_lambda_lies_meV": 24, "highest_phonon_energy_meV": 50}, "ground_state": {"method": "r²SCAN", "program": "dft", "energy_above_hull_meV_per_atom": 0, "magnetic_order": "none"}, "notes_on_the_results": {"notes": ["The density of states is averaged over much less than 0.1 eV, and a mean over that range differs from it.", "With an eighth of the points on the mesh for the Fermi surface, λ comes out within 1%. The full mesh's density of states is within 3% of the converged one. The phonons' own mesh wasn't refined. At q = (0.5, 0.5, 0.5) in the reciprocal axes of the cell that is given, where a distortion would double the primitive cell, the phonons are merely interpolated, so an instability there could be missed."]}, "run_times": {"this_property": ["r²SCAN single point, 2 runs (29 atoms): 10 s (3×3×3 k-mesh) and 22 s (6×6×6 k-mesh) on 4 vCPUs.", "r²SCAN relaxation (29 atoms, 5×5×5 k-mesh, 2 steps): 8 s on 16 vCPUs (AMD EPYC).", "r²SCAN DFPT electron–phonon coupling with its ground state, Boltzmann resistivity and Eliashberg equations (29 atoms, 108 k-points, 4-point q-mesh, 2,048-point fine k- and q-mesh): 2.9 h on 60 vCPUs (Intel Xeon).", "Together these used 177 vCPU-hours."]}}